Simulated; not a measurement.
{"formula": "CrRh5Al4", "space_group": "P4/mmm", "property": "magnetic ground state among collinear orders", "method": {"name": "r²SCAN", "program": "dft", "known_error": "On metals of V to Ni other than oxides and halides in our tests, it told rightly whether a magnet has a net moment or is an antiferromagnet in 82 of 96, made strong magnets' net moments 14% too large on average, and gave moments to 13 of 22 that have no magnetic order. Its competing phases and elements may have used any of our builds. Put on one zero, their energies agreed within 0.13 meV per atom in nine of ten, but about one magnetic run in fifty ended in another state."}, "notes": ["The moments are spins alone, and a site's is that within a sphere whose radius is about 0.4 of its atom's shortest bond.", "r²SCAN puts the magnetic metals Cr, Fe and Co too low in energy beside many of their compounds, so one that has been made can seem unstable, most of all where that element is among its competing phases.", "Plain r²SCAN's moments in the antiferromagnetic metals that we tested were about right where the measured ones are large, but 1 to 2 μB too high where those are about 2 μB or less. Plain r²SCAN also gives moments, small or large, to many metals that have no magnetic order."], "caution": "Some of these results are doubtful; see the notes after them.", "structure": {"cell": {"a": 2.956, "c": 15.291}, "sites": [["Cr", "1a", 0, 0, 0], ["Rh", "1d", 0.5, 0.5, 0.5], ["Rh", "2h", 0.5, 0.5, 0.1107], ["Rh", "2h", 0.5, 0.5, 0.3053], ["Al", "2g", 0, 0, 0.2036], ["Al", "2g", 0, 0, 0.4015]], "relaxed_in": "r²SCAN", "starting_structure": "a calculated one from the Alexandria database"}, "values": {"magnetic_order": "antiferromagnetic", "kind_of_order_is_decided_in_this_method": true, "net_moment_μB_per_formula_unit": 0.0, "site_moments_μB": {"Cr": [3.14, -3.14]}, "list_of_orders": [{"order": "spins opposed in half of the Cr–Cr pairs at 2.99 Å and half at 14.98 Å", "energy_meV_per_magnetic_atom": -83}, {"order": "spins opposed in half of the Cr–Cr pairs at 2.99 Å and none at 14.98 Å", "energy_meV_per_magnetic_atom": -82}, {"order": "spins opposed in half of the Cr–Cr pairs at 2.99 Å and all at 14.98 Å", "energy_meV_per_magnetic_atom": -82}, {"order": "spins opposed in 3/4 of the Cr–Cr pairs at 2.99 Å and none at 14.98 Å", "energy_meV_per_magnetic_atom": -80}, {"order": "the ground state's order (spins opposed in all of the Cr–Cr pairs at 2.99 Å and all at 14.98 Å)", "energy_meV_per_magnetic_atom": -65}, {"order": "parallel spins", "energy_meV_per_magnetic_atom": 0}]}, "ground_state": {"method": "r²SCAN", "program": "dft", "energy_above_hull_meV_per_atom": 10}, "notes_on_the_results": {"notes": ["By their coarse meshes of k-points, the list's energies can be several meV off.", "Spins are opposed in all of the Cr–Cr pairs at 2.96 Å and in none at 4.18 Å. The spins form alternating (111) layers, 2.1 Å apart.", "This is the lowest state found from 11 collinear starts. The list's distances and energies, per Cr, are from rougher runs with fewer k-points, on the structure relaxed from parallel spins. With the two compared states relaxed and with the full k-points, this state lies 131 meV per Cr below parallel spins. The order that is lowest in the list was relaxed too, and ended clearly higher. The list leaves out further states, from −50 up.", "By our own fit to the orders' energies, the couplings compete. So a non-collinear order, which this search leaves out, may be lower.", "This order ends lower than in the list, after a relaxation that strains the crystal by up to 2.1% and shifts atoms by up to 0.09 Å."]}}